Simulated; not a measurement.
{"formula": "NiMn5S8", "space_group": "F-43m", "property": "orbital make-up of the electronic states", "method": {"name": "r²SCAN, with Löwdin's projections of the states", "program": "our DFT code", "known_error": "In our tests on 61 crystals, our DFT code and VASP agreed within 0.05 eV on a centre and 1 point on a share nine times in ten, but another choice of orbitals often changes a share by 10 to 60% of itself, and typically moves a centre by 0.1 eV, or by 0.3 for an early metal's d and 0.7 for a metal's p."}, "notes": ["Our DFT code projects the states on free atoms' orbitals, made orthogonal by Löwdin's method, and our own script averages over energy, so counts and shares are approximate.", "A shell's centre is the mean energy of the middle 80% of its filled states, over all its element's atoms, and its marks are the means around their 10% and 90% points. Its count includes its share of the bonds, so a formally empty shell has one too.", "Energies are from the Fermi level, and states are counted down to −12 eV, or −17 for S 3p. A shell may have gaps between its marks, so its centre is a mean and needn't be a level. Weight in a distant band can pull a mark far out, and the centre too.", "Densities of states are of both spins, and are converged to about 5%, except beside narrow peaks and in dips. Those at the Fermi level are averaged over about 0.1 eV, so beside a steep edge they take in its tail.", "The rest of the states lies in shells that aren't named, such as most elements' outer s, or in no orbital, as between the atoms. Most metals' empty p shells aren't projected on, so their neighbours' counts and shares take in part of that weight.", "The remaining notes are on the crystal's structure and ground state.", "Without a U, r²SCAN can turn an insulating sulfide or selenide with moments into a metal, as r²SCAN did GaV₄S₈ in our tests, though most such metals had no gap in HSE06 either.", "r²SCAN can give a metal moments that are too large, or that the real one lacks, and can choose the wrong order.", "r²SCAN's large moments on Mn made several metals' volumes over 5% too large in our tests."], "caution": "The crystal's structure or ground state is in some doubt; see the notes after the results.", "values": {"filled_shells": {"Ni 3d": {"electrons_per_atom": 8.6, "centre_eV": -2.24, "lower_mark_eV": -4.5, "upper_mark_eV": -0.8}, "Mn 3d": {"electrons_per_atom": 5.3, "centre_eV": -3.37, "lower_mark_eV": -5.1, "upper_mark_eV": -1.2}, "S 3p": {"electrons_per_atom": 4.8, "centre_eV": -3.77, "lower_mark_eV": -5.8, "upper_mark_eV": -1.3}}, "states_at_the_fermi_level_per_eV_per_atom": 0.3, "mean_states_per_eV_per_atom_in_ranges_from_the_fermi_level": {"−1.5 to 0 eV": 0.53, "−0.3 to 0 eV": 0.39, "0 to 0.3 eV": 0.44, "0 to 1.5 eV": 0.43}, "shares_at_the_fermi_level_percent": {"S 3p": 48, "Mn 3d": 34, "Ni 3d": 12, "the rest": 6}, "states_at_the_fermi_level_per_eV_per_atom_of_its_element": {"Ni 3d": 0.52, "Mn 3d": 0.29, "S 3p": 0.25}}, "structure": {"cell": {"a": 9.985}, "sites": [["Ni", "4a", 0, 0, 0], ["Mn", "4c", 0.25, 0.25, 0.25], ["Mn", "16e", 0.6253, 0.6253, 0.6253], ["S", "16e", 0.3841, 0.3841, 0.3841], ["S", "16e", 0.8702, 0.8702, 0.8702]], "relaxed_in": "r²SCAN", "starting_structure": "a calculated one from the Alexandria database"}, "ground_state": {"method": "r²SCAN", "program": "our DFT code", "energy_above_hull_meV_per_atom": 22, "magnetic_order": "ferrimagnetic"}, "notes_on_the_results": {"notes": ["Within 1.5 eV of the Fermi level the density of states, per eV and atom and averaged over about 0.1 eV, is highest (0.85) at −1.30 eV. Within 1.5 eV of the Fermi level it is lowest (0.24) at −0.40 eV.", "The remaining notes are on the crystal's structure and ground state.", "The Mn ions lie on a symmetry axis and, by a rough count from the net moment, may have their d level partly filled, and no run started from a Jahn–Teller distortion that alternates from ion to ion. So r²SCAN could have missed a gap that needs such a distortion, or an order of the orbitals or charges."]}, "run_times": {"this_property": ["Our DFT code, r²SCAN single point with density of states (14 atoms, 6×6×6 k-mesh, 12×12×12 k-mesh for the density of states, spin-polarised): 47 s on 16 vCPUs (AMD EPYC)."]}}